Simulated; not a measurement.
{"formula": "La2FeNiGe4", "space_group": "Amm2", "property": "orbital make-up of the electronic states", "method": {"name": "r²SCAN, with Löwdin's projections of the states", "program": "our DFT code", "known_error": "In our tests on 61 crystals, our DFT code and VASP agreed within 0.05 eV on a centre and 1 point on a share nine times in ten, but another choice of orbitals often changes a share by 10 to 60% of itself, and typically moves a centre by 0.1 eV, or by 0.3 for an early metal's d and 0.7 for a metal's p."}, "notes": ["Our DFT code projects the states on free atoms' orbitals, made orthogonal by Löwdin's method, and our own script averages over energy, so counts and shares are approximate.", "A shell's centre is the mean energy of the middle 80% of its filled states, over all its element's atoms, and its marks are the means around their 10% and 90% points. Its count includes its share of the bonds, so a formally empty shell has one too.", "Energies are from the Fermi level, and states are counted down to −12 eV, or −17 for La 5d, Ge 4s and Ge 4p. A shell may have gaps between its marks, so its centre is a mean and needn't be a level. Weight in a distant band can pull a mark far out, and the centre too.", "Densities of states are of both spins, and are converged to about 5%, except beside narrow peaks and in dips. Those at the Fermi level are averaged over about 0.1 eV, so beside a steep edge they take in its tail.", "The rest of the states lies in shells that aren't named, such as most elements' outer s, or in no orbital, as between the atoms. Most metals' empty p shells aren't projected on, so their neighbours' counts and shares take in part of that weight.", "The d shell of La is wide enough to take in part of the neighbours' states, so its weight in the filled states and at the Fermi level can be too high.", "The f shell of La is empty in the free atom, so its count is mixed in from other states, and its weight in the filled states and at the Fermi level depends much on the projection.", "The remaining notes are on the crystal's structure and ground state.", "r²SCAN puts the magnetic metals Cr, Fe and Co too low in energy beside many of their compounds, so one that has been made can seem unstable, most of all where that element is among its competing phases.", "r²SCAN can give a metal moments that are too large, or that the real one lacks, and can choose the wrong order."], "structure": {"cell": {"a": 4.264, "b": 4.407, "c": 16.881}, "sites": [["La", "2a", 0, 0, 0], ["La", "2b", 0.5, 0, 0.2143], ["Fe", "2a", 0, 0, 0.7911], ["Ni", "2b", 0.5, 0, 0.4234], ["Ge", "2a", 0, 0, 0.3585], ["Ge", "2a", 0, 0, 0.6498], ["Ge", "2b", 0.5, 0, 0.5622], ["Ge", "2b", 0.5, 0, 0.8597]], "relaxed_in": "r²SCAN", "starting_structure": "a calculated one from the Open Quantum Materials Database"}, "values": {"filled_shells": {"La 5d": {"electrons_per_atom": 2.2, "centre_eV": -2.69, "lower_mark_eV": -8.5, "upper_mark_eV": -0.5}, "La 4f": {"electrons_per_atom": 0.2, "centre_eV": -1.77, "lower_mark_eV": -5.5, "upper_mark_eV": -0.3}, "Fe 3d": {"electrons_per_atom": 6.7, "centre_eV": -2.63, "lower_mark_eV": -4.2, "upper_mark_eV": -0.7}, "Ni 3d": {"electrons_per_atom": 8.9, "centre_eV": -2.13, "lower_mark_eV": -3.4, "upper_mark_eV": -1.0}, "Ge 4s": {"electrons_per_atom": 1.4, "centre_eV": -8.83, "lower_mark_eV": -10.6, "upper_mark_eV": -4.6}, "Ge 4p": {"electrons_per_atom": 2.8, "centre_eV": -3.02, "lower_mark_eV": -6.5, "upper_mark_eV": -0.9}}, "states_at_the_fermi_level_per_eV_per_atom": 0.39, "mean_states_per_eV_per_atom_in_ranges_from_the_fermi_level": {"−1.5 to 0 eV": 0.67, "−0.3 to 0 eV": 0.43, "0 to 0.3 eV": 0.5, "0 to 1.5 eV": 0.52}, "shares_at_the_fermi_level_percent": {"La 5d": 24, "Ge 4p": 24, "Fe 3d": 21, "Ni 3d": 16, "Ge 4s": 5, "La 4f": 4, "the rest": 5}, "states_at_the_fermi_level_per_eV_per_atom_of_its_element": {"La 5d": 0.37, "La 4f": 0.069, "Fe 3d": 0.66, "Ni 3d": 0.5, "Ge 4s": 0.042, "Ge 4p": 0.18}}, "ground_state": {"method": "r²SCAN", "program": "our DFT code", "energy_above_hull_meV_per_atom": 34, "magnetic_order": "antiferromagnetic"}, "notes_on_the_results": {"notes": ["Within 1.5 eV of the Fermi level the density of states, per eV and atom and averaged over about 0.1 eV, is highest (1.05) at the lower end of that range. Within 1.5 eV of the Fermi level it is lowest (0.36) at +1.15 eV."]}, "run_times": {"this_property": ["Our DFT code, r²SCAN single point with density of states (16 atoms, 256 k-points, 2,048-point k-mesh for the density of states, spin-polarised): 7.4 min on 16 vCPUs (AMD EPYC)."]}}